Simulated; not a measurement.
{"material": "amorphous Hf₀.₉Sr₀.₁O₁.₁₆N₀.₅ on GaN", "family": "amorphous insulators on GaN and silicon carbide", "design": {"channel": "GaN", "host": "Hf", "guest": "Sr", "share": 0.1, "nitrogen": 0.3}, "what": "one periodic stack of amorphous Hf₀.₉Sr₀.₁O₁.₁₆N₀.₅ and GaN(0001), with two interfaces", "formula": "Ga120Hf36Sr4H18N142O52", "method": "Quenched from the melt with the learned potential PET-MAD, and partly relaxed in r²SCAN with the channel's inner planes held. The barriers use this stack's line-up, HSE06 edges for the channel, and dielectric-dependent PBE0 edges for the vibrating glass. The channel is two mirrored halves, whose backs are capped with hydrogen and face each other across a gap.", "check_against_measurements": {"summary": "Barriers for holes were compared with 18 photoemission values from three groups, mostly of simple oxides on GaN. A change of insulator within one group's values was 0.63 eV off, against 1.03 eV for predicting no change, but among the metal oxides alone it was hardly better than predicting no change. Barriers for electrons failed the same check (1.6 eV off, no better than no change), and oxynitrides, the interface's own dipole and the other properties are unchecked.", "properties": {"barrier for holes": {"bar": "missed, with an error in a change of 0.63 eV, where 0.5 was allowed and predicting no change gives 1.03", "least_change_taken_as_resolved": "0.65 eV"}}, "failed": {"barrier for electrons": "an error in a change of 1.63 eV, against a bar of 0.50 and 1.60 for predicting no change"}}, "known_limit": "Against 12 measured cases on GaN and SiC, ten of this method's conduction edges were within about 0.8 eV, as often high as low. MgO's was about 3 eV too low, and that of an oxide of Al and Ti 1.5 eV too high. So a change in the barrier for electrons between insulators was no better than predicting none.", "caveats": ["By our own rule, a cell is partly crystallised if its cations' strongest Bragg peak is over half a perfect crystal's. Glassy ones have 0.15 to 0.4 of it, and some lie between.", "The hybrid's gaps of these glasses can miss those of real films by about 2 eV either way. Silica's is 9.9 eV against a measured 8.9 (Afanas'ev and Stesmans, 2000), and MgO's barriers on GaN are 2.3 eV for holes and 0.1 for electrons, against a measured 1.2 and 2.8 (Supardan and colleagues, 2019)."], "against_photoemission": "This very pair wasn't compared. In the check's HfO₂ on GaN, the barrier for holes is 0.31 eV above the median of 2 series of measurements (whose values span 1.3 eV). Nitrogen moves the valence edge, and this design may miss by another amount.", "quench_ps": 13.8, "partly_crystallised": false, "strongest_bragg_peak_of_the_cations": 0.219, "barriers_ev": {"electrons": 1.498, "holes": -0.43}, "r2scan_gap_at_one_k_point_ev": 1.648, "largest_force_left_ev_angstrom": 0.111, "structure_from_learned_potential": {"lattice_angstrom": [[9.567, 5.524, 0.0], [-9.567, 5.524, 0.0], [0.0, 0.0, 45.501]], "sites_fractional": [["Ga", 0.0008, 0.5073, 0.6173], ["Ga", 0.167, 0.8411, 0.6174], ["Ga", 0.0024, 0.009, 0.6145], ["Ga", 0.1697, 0.3405, 0.6139], ["Ga", 0.3371, 0.6776, 0.6187], ["Ga", 0.3363, 0.1741, 0.6182], ["Ga", 0.5006, 0.5062, 0.6082], ["Ga", 0.6683, 0.8417, 0.6169], ["Ga", 0.4973, 0.0045, 0.6164], ["Ga", 0.669, 0.3415, 0.6189], ["Ga", 0.8365, 0.6716, 0.6164], ["Ga", 0.8327, 0.1729, 0.616], ["N", 0.1676, 0.6735, 0.6035], ["N", 0.3323, 0.0072, 0.6025], ["N", 0.1716, 0.1744, 0.6018], ["N", 0.3355, 0.5098, 0.6015], ["N", 0.501, 0.8396, 0.6022], ["N", 0.503, 0.3391, 0.6025], ["N", 0.6701, 0.6733, 0.603], ["N", 0.8342, 0.0065, 0.6022], ["N", 0.6635, 0.1736, 0.6033], ["N", 0.8342, 0.5039, 0.6031], ["N", 0.9996, 0.8387, 0.6022], ["N", 0.002, 0.3412, 0.6026], ["Ga", 0.1669, 0.6678, 0.5602], ["Ga", 0.333, 0.0005, 0.5598], ["Ga", 0.168, 0.1674, 0.5591], ["Ga", 0.3319, 0.5018, 0.5583], ["Ga", 0.4998, 0.834, 0.5597], ["Ga", 0.5004, 0.3315, 0.559], ["Ga", 0.6694, 0.6697, 0.5587], ["Ga", 0.8334, 0.001, 0.5593], ["Ga", 0.6657, 0.1674, 0.56], ["Ga", 0.8334, 0.4999, 0.5598], ["Ga", 0.0007, 0.834, 0.5594], ["Ga", 0.9996, 0.3345, 0.5594], ["N", 0.0, 0.5, 0.5455], ["N", 0.1667, 0.8333, 0.5455], ["N", 0.0, 0.0, 0.5455], ["N", 0.1667, 0.3333, 0.5455], ["N", 0.3333, 0.6667, 0.5455], ["N", 0.3333, 0.1667, 0.5455], ["N", 0.5, 0.5, 0.5455], ["N", 0.6667, 0.8333, 0.5455], ["N", 0.5, 0.0, 0.5455], ["N", 0.6667, 0.3333, 0.5455], ["N", 0.8333, 0.6667, 0.5455], ["N", 0.8333, 0.1667, 0.5455], ["Ga", 0.0, 0.5, 0.5025], ["Ga", 0.1667, 0.8333, 0.5025], ["Ga", 0.0, 0.0, 0.5025], ["Ga", 0.1667, 0.3333, 0.5025], ["Ga", 0.3333, 0.6667, 0.5025], ["Ga", 0.3333, 0.1667, 0.5025], ["Ga", 0.5, 0.5, 0.5025], ["Ga", 0.6667, 0.8333, 0.5025], ["Ga", 0.5, 0.0, 0.5025], ["Ga", 0.6667, 0.3333, 0.5025], ["Ga", 0.8333, 0.6667, 0.5025], ["Ga", 0.8333, 0.1667, 0.5025], ["N", 0.1667, 0.6667, 0.4884], ["N", 0.3333, 1.0, 0.4884], ["N", 0.1667, 0.1667, 0.4884], ["N", 0.3333, 0.5, 0.4884], ["N", 0.5, 0.8333, 0.4884], ["N", 0.5, 0.3333, 0.4884], ["N", 0.6667, 0.6667, 0.4884], ["N", 0.8333, 1.0, 0.4884], ["N", 0.6667, 0.1667, 0.4884], ["N", 0.8333, 0.5, 0.4884], ["N", 0.0, 0.8333, 0.4884], ["N", 1.0, 0.3333, 0.4884], ["Ga", 0.1667, 0.6667, 0.4454], ["Ga", 0.3333, 1.0, 0.4454], ["Ga", 0.1667, 0.1667, 0.4454], ["Ga", 0.3333, 0.5, 0.4454], ["Ga", 0.5, 0.8333, 0.4454], ["Ga", 0.5, 0.3333, 0.4454], ["Ga", 0.6667, 0.6667, 0.4454], ["Ga", 0.8333, 1.0, 0.4454], ["Ga", 0.6667, 0.1667, 0.4454], ["Ga", 0.8333, 0.5, 0.4454], ["Ga", 0.0, 0.8333, 0.4454], ["Ga", 1.0, 0.3333, 0.4454], ["N", 0.0, 0.5, 0.4313], ["N", 0.1667, 0.8333, 0.4313], ["N", 0.0, 0.0, 0.4313], ["N", 0.1667, 0.3333, 0.4313], ["N", 0.3333, 0.6667, 0.4313], ["N", 0.3333, 0.1667, 0.4313], ["N", 0.5, 0.5, 0.4313], ["N", 0.6667, 0.8333, 0.4313], ["N", 0.5, 0.0, 0.4313], ["N", 0.6667, 0.3333, 0.4313], ["N", 0.8333, 0.6667, 0.4313], ["N", 0.8333, 0.1667, 0.4313], ["Ga", 0.0, 0.5, 0.3883], ["Ga", 0.1667, 0.8333, 0.3883], ["Ga", 0.0, 0.0, 0.3883], ["Ga", 0.1667, 0.3333, 0.3883], ["Ga", 0.3333, 0.6667, 0.3883], ["Ga", 0.3333, 0.1667, 0.3883], ["Ga", 0.5, 0.5, 0.3883], ["Ga", 0.6667, 0.8333, 0.3883], ["Ga", 0.5, 0.0, 0.3883], ["Ga", 0.6667, 0.3333, 0.3883], ["Ga", 0.8333, 0.6667, 0.3883], ["Ga", 0.8333, 0.1667, 0.3883], ["N", 0.1667, 0.6667, 0.3743], ["N", 0.3333, 1.0, 0.3743], ["N", 0.1667, 0.1667, 0.3743], ["N", 0.3333, 0.5, 0.3743], ["N", 0.5, 0.8333, 0.3743], ["N", 0.5, 0.3333, 0.3743], ["N", 0.6667, 0.6667, 0.3743], ["N", 0.8333, 1.0, 0.3743], ["N", 0.6667, 0.1667, 0.3743], ["N", 0.8333, 0.5, 0.3743], ["N", 0.0, 0.8333, 0.3743], ["N", 1.0, 0.3333, 0.3743], ["H", 0.3333, 1.0, 0.3518], ["H", 0.1667, 0.1667, 0.3518], ["H", 0.3333, 0.5, 0.3518], ["H", 0.5, 0.8333, 0.3518], ["H", 0.6667, 0.6667, 0.3518], ["H", 0.6667, 0.1667, 0.3518], ["H", 0.8333, 0.5, 0.3518], ["H", 0.0, 0.8333, 0.3518], ["H", 1.0, 0.3333, 0.3518], ["Ga", 0.9971, 0.4941, 0.0053], ["Ga", 0.161, 0.8296, 0.9982], ["Ga", 0.9936, 0.9876, 0.002], ["Ga", 0.1642, 0.3261, 0.0038], ["Ga", 0.3335, 0.6601, 0.9979], ["Ga", 0.3286, 0.158, 0.0012], ["Ga", 0.4984, 0.4923, 0.0023], ["Ga", 0.6625, 0.8266, 0.9995], ["Ga", 0.4965, 0.9941, 0.9986], ["Ga", 0.6637, 0.3229, 0.9981], ["Ga", 0.8304, 0.6599, 0.9991], ["Ga", 0.8289, 0.157, 0.9999], ["N", 0.1661, 0.6628, 0.0119], ["N", 0.3291, 0.9897, 0.0143], ["N", 0.1602, 0.1572, 0.0154], ["N", 0.3318, 0.496, 0.0144], ["N", 0.4956, 0.8265, 0.0131], ["N", 0.4996, 0.3258, 0.0146], ["N", 0.6666, 0.6618, 0.0139], ["N", 0.8279, 0.9903, 0.0148], ["N", 0.6629, 0.1581, 0.0143], ["N", 0.8304, 0.4948, 0.0137], ["N", 0.9952, 0.8223, 0.0143], ["N", 0.9952, 0.3275, 0.015], ["Ga", 0.1684, 0.668, 0.0569], ["Ga", 0.3335, 0.9986, 0.0569], ["Ga", 0.1661, 0.1648, 0.0579], ["Ga", 0.334, 0.5008, 0.0575], ["Ga", 0.4998, 0.8333, 0.0564], ["Ga", 0.5002, 0.3319, 0.0572], ["Ga", 0.6674, 0.667, 0.057], ["Ga", 0.8321, 0.9985, 0.0573], ["Ga", 0.6658, 0.1656, 0.0568], ["Ga", 0.8313, 0.4993, 0.0574], ["Ga", 0.9997, 0.8316, 0.0573], ["Ga", 0.9987, 0.3314, 0.0582], ["N", 0.0, 0.5, 0.0711], ["N", 0.1667, 0.8333, 0.0711], ["N", 0.0, 0.0, 0.0711], ["N", 0.1667, 0.3333, 0.0711], ["N", 0.3333, 0.6667, 0.0711], ["N", 0.3333, 0.1667, 0.0711], ["N", 0.5, 0.5, 0.0711], ["N", 0.6667, 0.8333, 0.0711], ["N", 0.5, 0.0, 0.0711], ["N", 0.6667, 0.3333, 0.0711], ["N", 0.8333, 0.6667, 0.0711], ["N", 0.8333, 0.1667, 0.0711], ["Ga", 0.0, 0.5, 0.1142], ["Ga", 0.1667, 0.8333, 0.1142], ["Ga", 0.0, 0.0, 0.1142], ["Ga", 0.1667, 0.3333, 0.1142], ["Ga", 0.3333, 0.6667, 0.1142], ["Ga", 0.3333, 0.1667, 0.1142], ["Ga", 0.5, 0.5, 0.1142], ["Ga", 0.6667, 0.8333, 0.1142], ["Ga", 0.5, 0.0, 0.1142], ["Ga", 0.6667, 0.3333, 0.1142], ["Ga", 0.8333, 0.6667, 0.1142], ["Ga", 0.8333, 0.1667, 0.1142], ["N", 0.1667, 0.6667, 0.1282], ["N", 0.3333, 1.0, 0.1282], ["N", 0.1667, 0.1667, 0.1282], ["N", 0.3333, 0.5, 0.1282], ["N", 0.5, 0.8333, 0.1282], ["N", 0.5, 0.3333, 0.1282], ["N", 0.6667, 0.6667, 0.1282], ["N", 0.8333, 1.0, 0.1282], ["N", 0.6667, 0.1667, 0.1282], ["N", 0.8333, 0.5, 0.1282], ["N", 0.0, 0.8333, 0.1282], ["N", 1.0, 0.3333, 0.1282], ["Ga", 0.1667, 0.6667, 0.1712], ["Ga", 0.3333, 1.0, 0.1712], ["Ga", 0.1667, 0.1667, 0.1712], ["Ga", 0.3333, 0.5, 0.1712], ["Ga", 0.5, 0.8333, 0.1712], ["Ga", 0.5, 0.3333, 0.1712], ["Ga", 0.6667, 0.6667, 0.1712], ["Ga", 0.8333, 1.0, 0.1712], ["Ga", 0.6667, 0.1667, 0.1712], ["Ga", 0.8333, 0.5, 0.1712], ["Ga", 0.0, 0.8333, 0.1712], ["Ga", 1.0, 0.3333, 0.1712], ["N", 0.0, 0.5, 0.1853], ["N", 0.1667, 0.8333, 0.1853], ["N", 0.0, 0.0, 0.1853], ["N", 0.1667, 0.3333, 0.1853], ["N", 0.3333, 0.6667, 0.1853], ["N", 0.3333, 0.1667, 0.1853], ["N", 0.5, 0.5, 0.1853], ["N", 0.6667, 0.8333, 0.1853], ["N", 0.5, 0.0, 0.1853], ["N", 0.6667, 0.3333, 0.1853], ["N", 0.8333, 0.6667, 0.1853], ["N", 0.8333, 0.1667, 0.1853], ["Ga", 0.0, 0.5, 0.2283], ["Ga", 0.1667, 0.8333, 0.2283], ["Ga", 0.0, 0.0, 0.2283], ["Ga", 0.1667, 0.3333, 0.2283], ["Ga", 0.3333, 0.6667, 0.2283], ["Ga", 0.3333, 0.1667, 0.2283], ["Ga", 0.5, 0.5, 0.2283], ["Ga", 0.6667, 0.8333, 0.2283], ["Ga", 0.5, 0.0, 0.2283], ["Ga", 0.6667, 0.3333, 0.2283], ["Ga", 0.8333, 0.6667, 0.2283], ["Ga", 0.8333, 0.1667, 0.2283], ["N", 0.1667, 0.6667, 0.2424], ["N", 0.3333, 1.0, 0.2424], ["N", 0.1667, 0.1667, 0.2424], ["N", 0.3333, 0.5, 0.2424], ["N", 0.5, 0.8333, 0.2424], ["N", 0.5, 0.3333, 0.2424], ["N", 0.6667, 0.6667, 0.2424], ["N", 0.8333, 1.0, 0.2424], ["N", 0.6667, 0.1667, 0.2424], ["N", 0.8333, 0.5, 0.2424], ["N", 0.0, 0.8333, 0.2424], ["N", 1.0, 0.3333, 0.2424], ["H", 0.3333, 1.0, 0.2648], ["H", 0.1667, 0.1667, 0.2648], ["H", 0.3333, 0.5, 0.2648], ["H", 0.5, 0.8333, 0.2648], ["H", 0.6667, 0.6667, 0.2648], ["H", 0.6667, 0.1667, 0.2648], ["H", 0.8333, 0.5, 0.2648], ["H", 0.0, 0.8333, 0.2648], ["H", 1.0, 0.3333, 0.2648], ["O", 0.6209, 0.4525, 0.9115], ["Hf", 0.1137, 0.6631, 0.8952], ["Hf", 0.8241, 0.1819, 0.6963], ["O", 0.3467, 0.8376, 0.9059], ["Hf", 0.1294, 0.9935, 0.8051], ["O", 0.1093, 0.4434, 0.8028], ["N", 0.3182, 0.1455, 0.9608], ["O", 0.6424, 0.0233, 0.706], ["O", 0.0279, 0.9304, 0.7619], ["O", 0.9215, 0.6494, 0.8985], ["O", 0.6578, 0.9805, 0.9097], ["O", 0.8065, 0.1496, 0.8528], ["O", 0.3997, 0.7585, 0.7827], ["N", 0.3832, 0.1523, 0.903], ["N", 0.3547, 0.1981, 0.6596], ["N", 0.3264, 0.8686, 0.7177], ["Hf", 0.1901, 0.4721, 0.9324], ["N", 0.1503, 0.3295, 0.8548], ["Hf", 0.4205, 0.3132, 0.9354], ["O", 0.3937, 0.6027, 0.8385], ["Hf", 0.1175, 0.2612, 0.8103], ["O", 0.1899, 0.3579, 0.6548], ["O", 0.0566, 0.787, 0.8131], ["Hf", 0.0092, 0.1441, 0.9408], ["Hf", 0.5082, 0.3366, 0.6887], ["O", 0.4894, 0.1754, 0.7076], ["N", 0.0369, 0.5323, 0.9329], ["Hf", 0.5001, 0.3528, 0.8153], ["Hf", 0.6757, 0.7151, 0.7296], ["O", 0.7596, 0.3056, 0.901], ["N", 0.5107, 0.7271, 0.7171], ["Hf", 0.5306, 0.6816, 0.8007], ["O", 0.5326, 0.0869, 0.8716], ["O", 0.4184, 0.5302, 0.769], ["Hf", 0.322, 0.9544, 0.8662], ["O", 0.6943, 0.1151, 0.7912], ["Hf", 0.1787, 0.5307, 0.8422], ["O", 0.9757, 0.9636, 0.9612], ["Hf", 0.6497, 0.647, 0.934], ["O", 0.6713, 0.5314, 0.7089], ["Hf", 0.3383, 0.7075, 0.7394], ["N", 0.6942, 0.3221, 0.9577], ["O", 0.1437, 0.8414, 0.9574], ["Sr", 0.797, 0.9394, 0.8714], ["Hf", 0.146, 0.8549, 0.7411], ["N", 0.0376, 0.0462, 0.9038], ["Hf", 0.3907, 0.4985, 0.8771], ["O", 0.2229, 0.7439, 0.8508], ["Hf", 0.5634, 0.2833, 0.8792], ["O", 0.0034, 0.5148, 0.6598], ["O", 0.8467, 0.0922, 0.7508], ["Hf", 0.9997, 0.0667, 0.7362], ["O", 0.5099, 0.3161, 0.7701], ["O", 0.6286, 0.2894, 0.8339], ["O", 0.6294, 0.7876, 0.9588], ["O", 0.615, 0.5608, 0.8162], ["Hf", 0.3462, 0.3364, 0.7577], ["O", 0.6418, 0.8903, 0.8247], ["N", 0.4934, 0.9867, 0.9557], ["O", 0.5171, 0.6632, 0.9048], ["Hf", 0.2137, 0.1793, 0.8782], ["Hf", 0.9277, 0.3104, 0.8772], ["O", 0.8586, 0.6794, 0.6573], ["Hf", 0.8455, 0.5258, 0.6876], ["O", 0.4659, 0.9814, 0.6569], ["N", 0.3368, 0.674, 0.66], ["O", 0.1301, 0.2502, 0.7602], ["O", 0.0219, 0.0263, 0.6552], ["Hf", 0.3319, 0.0045, 0.684], ["N", 0.2139, 0.0401, 0.8483], ["Hf", 0.1738, 0.5105, 0.6765], ["O", 0.3423, 0.3313, 0.7112], ["Hf", 0.5221, 0.8478, 0.6812], ["O", 0.1561, 0.8742, 0.9007], ["N", 0.6951, 0.7868, 0.7718], ["N", 0.8353, 0.135, 0.9593], ["O", 0.3314, 0.6454, 0.9563], ["Hf", 0.6206, 0.0776, 0.8315], ["Hf", 0.6888, 0.1467, 0.9372], ["Sr", 0.5245, 0.0948, 0.7534], ["O", 0.1607, 0.8691, 0.6578], ["O", 0.1499, 0.3188, 0.9634], ["Hf", 0.2481, 0.8024, 0.8006], ["O", 0.8242, 0.6491, 0.9561], ["Hf", 0.8298, 0.4838, 0.9309], ["O", 0.1952, 0.531, 0.7195], ["Sr", 0.0074, 0.3966, 0.7532], ["O", 0.4144, 0.9571, 0.8251], ["N", 0.2931, 0.3595, 0.912], ["Sr", 0.864, 0.6118, 0.8401], ["Hf", 0.1738, 0.1938, 0.6806], ["O", 0.8486, 0.8724, 0.7111], ["O", 0.6753, 0.3872, 0.6595], ["N", 0.2726, 0.9651, 0.777], ["Hf", 0.9875, 0.8538, 0.9243], ["O", 0.0122, 0.2903, 0.9131], ["N", 0.0205, 0.2062, 0.7032], ["Hf", 0.3181, 0.989, 0.9365], ["O", 0.7971, 0.787, 0.9081], ["O", 0.6623, 0.842, 0.6566], ["Hf", 0.9856, 0.8585, 0.6809], ["O", 0.8237, 0.1909, 0.6549], ["O", 0.8451, 0.3669, 0.7109], ["Hf", 0.7834, 0.9851, 0.7893], ["O", 0.2397, 0.5627, 0.8911], ["N", 0.4423, 0.3574, 0.8601], ["O", 0.1471, 0.6867, 0.7619], ["N", 0.1529, 0.0138, 0.7072], ["O", 0.5062, 0.4883, 0.9616], ["N", 0.9952, 0.5008, 0.8613], ["Hf", 0.4938, 0.823, 0.929], ["N", 0.2874, 0.2466, 0.8025], ["O", 0.9823, 0.7042, 0.7099], ["N", 0.9708, 0.0533, 0.8108]]}, "structure_after_r2scan": {"lattice_angstrom": [[9.567, 5.524, 0.0], [-9.567, 5.524, 0.0], [0.0, 0.0, 45.501]], "sites_fractional": [["Ga", 0.0025, 0.5078, 0.6176], ["Ga", 0.1683, 0.8416, 0.6177], ["Ga", 0.0039, 0.0093, 0.615], ["Ga", 0.1708, 0.3402, 0.6142], ["Ga", 0.3383, 0.6775, 0.619], ["Ga", 0.338, 0.1746, 0.6184], ["Ga", 0.5018, 0.506, 0.609], ["Ga", 0.6698, 0.8421, 0.6168], ["Ga", 0.4985, 0.0042, 0.6165], ["Ga", 0.6707, 0.3421, 0.6192], ["Ga", 0.8381, 0.6722, 0.6167], ["Ga", 0.8343, 0.1737, 0.6167], ["N", 0.1688, 0.6743, 0.6034], ["N", 0.3337, 0.0072, 0.6025], ["N", 0.1726, 0.1746, 0.6018], ["N", 0.3368, 0.5095, 0.6015], ["N", 0.5026, 0.8397, 0.6021], ["N", 0.5053, 0.3399, 0.6024], ["N", 0.6713, 0.6734, 0.6029], ["N", 0.8361, 0.0078, 0.6023], ["N", 0.6652, 0.174, 0.6034], ["N", 0.836, 0.5047, 0.6031], ["N", 0.0012, 0.8396, 0.6022], ["N", 0.0032, 0.3416, 0.6026], ["Ga", 0.1669, 0.6679, 0.5605], ["Ga", 0.3331, 0.0005, 0.56], ["Ga", 0.168, 0.1673, 0.5594], ["Ga", 0.3323, 0.5018, 0.5586], ["Ga", 0.4997, 0.8339, 0.5599], ["Ga", 0.5007, 0.3318, 0.5593], ["Ga", 0.6694, 0.6695, 0.5591], ["Ga", 0.8337, 0.0013, 0.5597], ["Ga", 0.6659, 0.1674, 0.5604], ["Ga", 0.8337, 0.4999, 0.5601], ["Ga", 0.001, 0.8342, 0.5597], ["Ga", 0.9997, 0.3345, 0.5598], ["N", 0.0, 0.5, 0.5455], ["N", 0.1667, 0.8333, 0.5455], ["N", 0.0, 0.0, 0.5455], ["N", 0.1667, 0.3333, 0.5455], ["N", 0.3333, 0.6667, 0.5455], ["N", 0.3333, 0.1667, 0.5455], ["N", 0.5, 0.5, 0.5455], ["N", 0.6667, 0.8333, 0.5455], ["N", 0.5, 0.0, 0.5455], ["N", 0.6667, 0.3333, 0.5455], ["N", 0.8333, 0.6667, 0.5455], ["N", 0.8333, 0.1667, 0.5455], ["Ga", 0.0, 0.5, 0.5025], ["Ga", 0.1667, 0.8333, 0.5025], ["Ga", 0.0, 0.0, 0.5025], ["Ga", 0.1667, 0.3333, 0.5025], ["Ga", 0.3333, 0.6667, 0.5025], ["Ga", 0.3333, 0.1667, 0.5025], ["Ga", 0.5, 0.5, 0.5025], ["Ga", 0.6667, 0.8333, 0.5025], ["Ga", 0.5, 0.0, 0.5025], ["Ga", 0.6667, 0.3333, 0.5025], ["Ga", 0.8333, 0.6667, 0.5025], ["Ga", 0.8333, 0.1667, 0.5025], ["N", 0.1667, 0.6667, 0.4884], ["N", 0.3333, 1.0, 0.4884], ["N", 0.1667, 0.1667, 0.4884], ["N", 0.3333, 0.5, 0.4884], ["N", 0.5, 0.8333, 0.4884], ["N", 0.5, 0.3333, 0.4884], ["N", 0.6667, 0.6667, 0.4884], ["N", 0.8333, 1.0, 0.4884], ["N", 0.6667, 0.1667, 0.4884], ["N", 0.8333, 0.5, 0.4884], ["N", 0.0, 0.8333, 0.4884], ["N", 1.0, 0.3333, 0.4884], ["Ga", 0.1667, 0.6667, 0.4454], ["Ga", 0.3333, 1.0, 0.4454], ["Ga", 0.1667, 0.1667, 0.4454], ["Ga", 0.3333, 0.5, 0.4454], ["Ga", 0.5, 0.8333, 0.4454], ["Ga", 0.5, 0.3333, 0.4454], ["Ga", 0.6667, 0.6667, 0.4454], ["Ga", 0.8333, 1.0, 0.4454], ["Ga", 0.6667, 0.1667, 0.4454], ["Ga", 0.8333, 0.5, 0.4454], ["Ga", 0.0, 0.8333, 0.4454], ["Ga", 1.0, 0.3333, 0.4454], ["N", 0.0, 0.5, 0.4313], ["N", 0.1667, 0.8333, 0.4313], ["N", 0.0, 0.0, 0.4313], ["N", 0.1667, 0.3333, 0.4313], ["N", 0.3333, 0.6667, 0.4313], ["N", 0.3333, 0.1667, 0.4313], ["N", 0.5, 0.5, 0.4313], ["N", 0.6667, 0.8333, 0.4313], ["N", 0.5, 0.0, 0.4313], ["N", 0.6667, 0.3333, 0.4313], ["N", 0.8333, 0.6667, 0.4313], ["N", 0.8333, 0.1667, 0.4313], ["Ga", 0.0, 0.5, 0.3883], ["Ga", 0.1667, 0.8333, 0.3883], ["Ga", 0.0, 0.0, 0.3883], ["Ga", 0.1667, 0.3333, 0.3883], ["Ga", 0.3333, 0.6667, 0.3883], ["Ga", 0.3333, 0.1667, 0.3883], ["Ga", 0.5, 0.5, 0.3883], ["Ga", 0.6667, 0.8333, 0.3883], ["Ga", 0.5, 0.0, 0.3883], ["Ga", 0.6667, 0.3333, 0.3883], ["Ga", 0.8333, 0.6667, 0.3883], ["Ga", 0.8333, 0.1667, 0.3883], ["N", 0.1667, 0.6667, 0.3743], ["N", 0.3333, 1.0, 0.3743], ["N", 0.1667, 0.1667, 0.3743], ["N", 0.3333, 0.5, 0.3743], ["N", 0.5, 0.8333, 0.3743], ["N", 0.5, 0.3333, 0.3743], ["N", 0.6667, 0.6667, 0.3743], ["N", 0.8333, 1.0, 0.3743], ["N", 0.6667, 0.1667, 0.3743], ["N", 0.8333, 0.5, 0.3743], ["N", 0.0, 0.8333, 0.3743], ["N", 1.0, 0.3333, 0.3743], ["H", 0.3333, 1.0, 0.3518], ["H", 0.1667, 0.1667, 0.3518], ["H", 0.3333, 0.5, 0.3518], ["H", 0.5, 0.8333, 0.3518], ["H", 0.6667, 0.6667, 0.3518], ["H", 0.6667, 0.1667, 0.3518], ["H", 0.8333, 0.5, 0.3518], ["H", 0.0, 0.8333, 0.3518], ["H", 1.0, 0.3333, 0.3518], ["Ga", 0.9978, 0.4945, 0.0038], ["Ga", 0.1619, 0.83, 0.9982], ["Ga", 0.9942, 0.9877, 0.0016], ["Ga", 0.1651, 0.3269, 0.0038], ["Ga", 0.3343, 0.6605, 0.9978], ["Ga", 0.3291, 0.1585, 0.0007], ["Ga", 0.4991, 0.4924, 0.0019], ["Ga", 0.6631, 0.8265, 0.9991], ["Ga", 0.4978, 0.9945, 0.9981], ["Ga", 0.6649, 0.323, 0.9977], ["Ga", 0.831, 0.6601, 0.9987], ["Ga", 0.8298, 0.1565, 0.9997], ["N", 0.1668, 0.663, 0.0121], ["N", 0.3303, 0.9905, 0.0141], ["N", 0.1606, 0.1574, 0.0153], ["N", 0.333, 0.4966, 0.0145], ["N", 0.4968, 0.8269, 0.0131], ["N", 0.5002, 0.3259, 0.0145], ["N", 0.6672, 0.6618, 0.0138], ["N", 0.8287, 0.9895, 0.0148], ["N", 0.6641, 0.1582, 0.0142], ["N", 0.8315, 0.4954, 0.0135], ["N", 0.9958, 0.8226, 0.0143], ["N", 0.9961, 0.3285, 0.0148], ["Ga", 0.1681, 0.6678, 0.0565], ["Ga", 0.3337, 0.9987, 0.0566], ["Ga", 0.1662, 0.1647, 0.0577], ["Ga", 0.3341, 0.5008, 0.0573], ["Ga", 0.5, 0.8334, 0.0562], ["Ga", 0.5005, 0.3319, 0.0569], ["Ga", 0.6675, 0.6671, 0.0567], ["Ga", 0.8323, 0.9984, 0.0571], ["Ga", 0.6657, 0.1653, 0.0565], ["Ga", 0.8317, 0.4994, 0.0569], ["Ga", 0.9995, 0.8316, 0.057], ["Ga", 0.9985, 0.3318, 0.0578], ["N", 0.0, 0.5, 0.0711], ["N", 0.1667, 0.8333, 0.0711], ["N", 0.0, 0.0, 0.0711], ["N", 0.1667, 0.3333, 0.0711], ["N", 0.3333, 0.6667, 0.0711], ["N", 0.3333, 0.1667, 0.0711], ["N", 0.5, 0.5, 0.0711], ["N", 0.6667, 0.8333, 0.0711], ["N", 0.5, 0.0, 0.0711], ["N", 0.6667, 0.3333, 0.0711], ["N", 0.8333, 0.6667, 0.0711], ["N", 0.8333, 0.1667, 0.0711], ["Ga", 0.0, 0.5, 0.1142], ["Ga", 0.1667, 0.8333, 0.1142], ["Ga", 0.0, 0.0, 0.1142], ["Ga", 0.1667, 0.3333, 0.1142], ["Ga", 0.3333, 0.6667, 0.1142], ["Ga", 0.3333, 0.1667, 0.1142], ["Ga", 0.5, 0.5, 0.1142], ["Ga", 0.6667, 0.8333, 0.1142], ["Ga", 0.5, 0.0, 0.1142], ["Ga", 0.6667, 0.3333, 0.1142], ["Ga", 0.8333, 0.6667, 0.1142], ["Ga", 0.8333, 0.1667, 0.1142], ["N", 0.1667, 0.6667, 0.1282], ["N", 0.3333, 1.0, 0.1282], ["N", 0.1667, 0.1667, 0.1282], ["N", 0.3333, 0.5, 0.1282], ["N", 0.5, 0.8333, 0.1282], ["N", 0.5, 0.3333, 0.1282], ["N", 0.6667, 0.6667, 0.1282], ["N", 0.8333, 1.0, 0.1282], ["N", 0.6667, 0.1667, 0.1282], ["N", 0.8333, 0.5, 0.1282], ["N", 0.0, 0.8333, 0.1282], ["N", 1.0, 0.3333, 0.1282], ["Ga", 0.1667, 0.6667, 0.1712], ["Ga", 0.3333, 1.0, 0.1712], ["Ga", 0.1667, 0.1667, 0.1712], ["Ga", 0.3333, 0.5, 0.1712], ["Ga", 0.5, 0.8333, 0.1712], ["Ga", 0.5, 0.3333, 0.1712], ["Ga", 0.6667, 0.6667, 0.1712], ["Ga", 0.8333, 1.0, 0.1712], ["Ga", 0.6667, 0.1667, 0.1712], ["Ga", 0.8333, 0.5, 0.1712], ["Ga", 0.0, 0.8333, 0.1712], ["Ga", 1.0, 0.3333, 0.1712], ["N", 0.0, 0.5, 0.1853], ["N", 0.1667, 0.8333, 0.1853], ["N", 0.0, 0.0, 0.1853], ["N", 0.1667, 0.3333, 0.1853], ["N", 0.3333, 0.6667, 0.1853], ["N", 0.3333, 0.1667, 0.1853], ["N", 0.5, 0.5, 0.1853], ["N", 0.6667, 0.8333, 0.1853], ["N", 0.5, 0.0, 0.1853], ["N", 0.6667, 0.3333, 0.1853], ["N", 0.8333, 0.6667, 0.1853], ["N", 0.8333, 0.1667, 0.1853], ["Ga", 0.0, 0.5, 0.2283], ["Ga", 0.1667, 0.8333, 0.2283], ["Ga", 0.0, 0.0, 0.2283], ["Ga", 0.1667, 0.3333, 0.2283], ["Ga", 0.3333, 0.6667, 0.2283], ["Ga", 0.3333, 0.1667, 0.2283], ["Ga", 0.5, 0.5, 0.2283], ["Ga", 0.6667, 0.8333, 0.2283], ["Ga", 0.5, 0.0, 0.2283], ["Ga", 0.6667, 0.3333, 0.2283], ["Ga", 0.8333, 0.6667, 0.2283], ["Ga", 0.8333, 0.1667, 0.2283], ["N", 0.1667, 0.6667, 0.2424], ["N", 0.3333, 1.0, 0.2424], ["N", 0.1667, 0.1667, 0.2424], ["N", 0.3333, 0.5, 0.2424], ["N", 0.5, 0.8333, 0.2424], ["N", 0.5, 0.3333, 0.2424], ["N", 0.6667, 0.6667, 0.2424], ["N", 0.8333, 1.0, 0.2424], ["N", 0.6667, 0.1667, 0.2424], ["N", 0.8333, 0.5, 0.2424], ["N", 0.0, 0.8333, 0.2424], ["N", 1.0, 0.3333, 0.2424], ["H", 0.3333, 1.0, 0.2648], ["H", 0.1667, 0.1667, 0.2648], ["H", 0.3333, 0.5, 0.2648], ["H", 0.5, 0.8333, 0.2648], ["H", 0.6667, 0.6667, 0.2648], ["H", 0.6667, 0.1667, 0.2648], ["H", 0.8333, 0.5, 0.2648], ["H", 0.0, 0.8333, 0.2648], ["H", 1.0, 0.3333, 0.2648], ["O", 0.6219, 0.4524, 0.9114], ["Hf", 0.1156, 0.6644, 0.8954], ["Hf", 0.8277, 0.1839, 0.697], ["O", 0.3488, 0.8385, 0.9059], ["Hf", 0.1317, 0.9954, 0.805], ["O", 0.1104, 0.4488, 0.8029], ["N", 0.317, 0.1446, 0.9604], ["O", 0.6446, 0.0251, 0.7053], ["O", 0.0334, 0.9333, 0.7614], ["O", 0.923, 0.6494, 0.899], ["O", 0.6585, 0.9784, 0.9097], ["O", 0.8094, 0.1504, 0.8525], ["O", 0.4029, 0.7619, 0.7826], ["N", 0.3827, 0.1511, 0.9029], ["N", 0.3591, 0.202, 0.6593], ["N", 0.3317, 0.8703, 0.7173], ["Hf", 0.1899, 0.4722, 0.9324], ["N", 0.1478, 0.3317, 0.8551], ["Hf", 0.4198, 0.3123, 0.9351], ["O", 0.3954, 0.6043, 0.8388], ["Hf", 0.1155, 0.2631, 0.8096], ["O", 0.1906, 0.358, 0.6547], ["O", 0.0585, 0.7892, 0.8128], ["Hf", 0.0137, 0.1453, 0.9407], ["Hf", 0.5109, 0.3385, 0.689], ["O", 0.493, 0.1771, 0.7072], ["N", 0.039, 0.5344, 0.9336], ["Hf", 0.5002, 0.3545, 0.8154], ["Hf", 0.6779, 0.7163, 0.7297], ["O", 0.7638, 0.3072, 0.9009], ["N", 0.5135, 0.7279, 0.7167], ["Hf", 0.5322, 0.6834, 0.8008], ["O", 0.537, 0.0885, 0.8719], ["O", 0.4207, 0.5342, 0.7685], ["Hf", 0.3258, 0.9551, 0.8664], ["O", 0.6962, 0.1205, 0.7913], ["Hf", 0.1816, 0.5352, 0.8419], ["O", 0.9765, 0.9636, 0.961], ["Hf", 0.6506, 0.6451, 0.9337], ["O", 0.675, 0.5323, 0.7085], ["Hf", 0.3427, 0.7096, 0.7393], ["N", 0.6954, 0.3203, 0.9576], ["O", 0.1463, 0.8418, 0.9577], ["Sr", 0.7939, 0.9365, 0.871], ["Hf", 0.1495, 0.8575, 0.741], ["N", 0.0371, 0.0445, 0.9037], ["Hf", 0.3902, 0.4977, 0.8771], ["O", 0.2231, 0.7448, 0.8509], ["Hf", 0.565, 0.284, 0.8792], ["O", 0.0064, 0.5169, 0.6595], ["O", 0.844, 0.0935, 0.7498], ["Hf", 0.0005, 0.0703, 0.7371], ["O", 0.5108, 0.32, 0.7702], ["O", 0.6284, 0.29, 0.834], ["O", 0.6294, 0.7852, 0.9589], ["O", 0.6165, 0.5628, 0.8163], ["Hf", 0.3465, 0.3397, 0.7579], ["O", 0.6434, 0.8918, 0.8243], ["N", 0.4963, 0.9871, 0.9555], ["O", 0.5163, 0.6615, 0.9051], ["Hf", 0.2124, 0.1774, 0.878], ["Hf", 0.9355, 0.3102, 0.8764], ["O", 0.8617, 0.6823, 0.6571], ["Hf", 0.8476, 0.5278, 0.6877], ["O", 0.467, 0.98, 0.6565], ["N", 0.339, 0.6725, 0.66], ["O", 0.13, 0.2576, 0.7603], ["O", 0.0243, 0.0273, 0.6553], ["Hf", 0.3349, 0.0052, 0.6841], ["N", 0.2178, 0.0406, 0.8481], ["Hf", 0.1748, 0.5104, 0.6766], ["O", 0.3438, 0.3308, 0.7113], ["Hf", 0.5264, 0.8496, 0.6811], ["O", 0.1575, 0.8751, 0.9009], ["N", 0.6963, 0.7902, 0.7716], ["N", 0.8375, 0.1337, 0.9594], ["O", 0.3316, 0.6455, 0.9566], ["Hf", 0.6227, 0.081, 0.8317], ["Hf", 0.6931, 0.1465, 0.9366], ["Sr", 0.5273, 0.098, 0.7534], ["O", 0.1635, 0.8703, 0.6577], ["O", 0.1537, 0.3207, 0.9637], ["Hf", 0.2518, 0.8049, 0.8006], ["O", 0.8245, 0.6484, 0.9562], ["Hf", 0.8316, 0.4825, 0.9304], ["O", 0.1981, 0.5343, 0.7192], ["Sr", 0.0122, 0.4066, 0.7534], ["O", 0.417, 0.9564, 0.8256], ["N", 0.2904, 0.3566, 0.9119], ["Sr", 0.8664, 0.6125, 0.8395], ["Hf", 0.1772, 0.1949, 0.6811], ["O", 0.8511, 0.8742, 0.7113], ["O", 0.6774, 0.3902, 0.6592], ["N", 0.2766, 0.9675, 0.7774], ["Hf", 0.9878, 0.8529, 0.9241], ["O", 0.0103, 0.289, 0.9137], ["N", 0.0236, 0.2065, 0.7032], ["Hf", 0.3188, 0.988, 0.9362], ["O", 0.7973, 0.7856, 0.908], ["O", 0.6664, 0.8439, 0.6563], ["Hf", 0.9873, 0.8601, 0.6813], ["O", 0.8282, 0.1967, 0.6554], ["O", 0.8497, 0.3703, 0.711], ["Hf", 0.7823, 0.988, 0.789], ["O", 0.24, 0.5634, 0.8916], ["N", 0.4431, 0.3581, 0.8602], ["O", 0.1509, 0.6899, 0.7617], ["N", 0.1568, 0.015, 0.707], ["O", 0.507, 0.4863, 0.9616], ["N", 0.9975, 0.5014, 0.8617], ["Hf", 0.4947, 0.8216, 0.9289], ["N", 0.287, 0.2508, 0.8023], ["O", 0.9845, 0.7053, 0.7098], ["N", 0.9715, 0.055, 0.8097]]}, "definitions": "The barrier for holes is the channel's valence edge less the insulator's, and that for electrons is the insulator's conduction edge less the channel's. By our own rule, the glass's valence edge passes over one filled level for every 20 anions, which in oxides usually puts it 0.2 to 0.7 eV under the highest, and with nitrogen can put it further. Its conduction edge passes over up to as many empty levels that are spread over fewer than ten atoms.", "run_times": ["r²SCAN and HSE06 on the channel's crystal (4 atoms): 11 s on 16 vCPUs (Intel Xeon).", "melt, quench and vibrations of the glass with PET-MAD, 6 runs (106 atoms): 1,792 to 1,857 s each on 4 vCPUs (AMD EPYC).", "r²SCAN relaxation of the glass in the DFT code, 6 runs (106 atoms): 290 to 1,511 s each on 16 vCPUs (AMD EPYC, Intel Xeon).", "levels of the glass in the DFT code, once with HSE06 and twice with dielectric-dependent PBE0, 6 runs (106 atoms): 630 to 1,438 s each on 16 vCPUs (AMD EPYC, Intel Xeon).", "melt and quench of the insulator on the channel with PET-MAD, 10 runs (282 atoms): 533 to 1,415 s each on 16 vCPUs (AMD EPYC, Intel Xeon).", "r²SCAN relaxation of the stack in the DFT code, 10 runs (372 atoms): 473 to 974 s each on 16 vCPUs (AMD EPYC, Intel Xeon)."]}